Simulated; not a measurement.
{"formula": "GaC4N2H4I3", "space_group": "P-1", "property": "Bader charges", "method": {"name": "r²SCAN+rVV10, with Bader's analysis of the density", "program": "our DFT code", "known_error": "In our tests on over 100 crystals, our DFT code's and VASP's mean charges of an element differed by 0.01 e in the median, and by about 0.3 e at most, in perchlorates, where our DFT code's match a calculation with all the electrons."}, "notes": ["Sites are numbered by element in the order of the structure's list, and are given only where an element's atoms differ by 0.05 e or more.", "A Bader charge is not an oxidation state: in a salt it's usually smaller, and in an alloy it also counts how the atoms share the space.", "Our own script averages the atoms' charges, and gives any maximum of the density on a bond between two like atoms of a non-metal or metalloid to those atoms.", "The values leave out spin–orbit coupling.", "The remaining notes are on the crystal's structure and ground state.", "In a crystal of molecules, the gap in r²SCAN+rVV10 was typically 35 to 45% narrower than by G₀W₀ in our tests.", "With spin–orbit coupling a gap in r²SCAN+rVV10 is usually too narrow, so it needn't be nearer the real one than the gap without."], "values": {"mean_charges_e": {"Ga": 1.19, "C": 0.56, "N": -1.32, "H": 0.12, "I": -0.42}, "charges_of_unlike_sites_e": {"C1": 0.51, "C2": 0.61, "C3": 0.51, "C4": 0.6, "N1": -1.39, "N2": -1.25}, "mean_basin_volumes_Å3": {"Ga": 14.2, "C": 9.9, "N": 14.8, "H": 6.1, "I": 52.6}}, "structure": {"cell": {"a": 7.137, "b": 9.319, "c": 9.395, "alpha": 60.92, "beta": 79.47, "gamma": 87.8}, "sites": [["Ga", "2i", 0.1396, 0.3279, 0.3415], ["C", "2i", 0.092, 0.6634, 0.088], ["C", "2i", 0.123, 0.8328, 0.9957], ["C", "2i", 0.2984, 0.6575, 0.2521], ["C", "2i", 0.3248, 0.8275, 0.1589], ["N", "2i", 0.181, 0.5768, 0.2154], ["N", "2i", 0.2388, 0.9154, 0.0305], ["H", "2i", -0.006, 0.597, 0.0619], ["H", "2i", 0.0514, 0.9021, 0.8919], ["H", "2i", 0.3691, 0.5858, 0.356], ["H", "2i", 0.4183, 0.893, 0.1896], ["I", "2i", 0.2106, 0.7289, 0.6337], ["I", "2i", 0.2382, 0.239, 0.6155], ["I", "2i", 0.3458, 0.2466, 0.1461]], "relaxed_in": "r²SCAN+rVV10", "starting_structure": "a measured one from the Crystallography Open Database"}, "ground_state": {"method": "r²SCAN+rVV10", "program": "our DFT code", "energy_above_hull_meV_per_atom": 204, "magnetic_order": "none"}, "run_times": {"this_property": ["Our DFT code, r²SCAN+rVV10 single point with Bader charges (28 atoms, 80 k-points): 29 s on 16 vCPUs (Intel Xeon)."]}}